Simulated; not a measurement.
{"formula": "In2(C2O4)3·6H2O", "space_group": "P2_1/c", "property": "electric field gradients and quadrupole couplings", "method": {"name": "r²SCAN+rVV10", "program": "dft", "known_error": "In our tests on 74 crystals, 83 quadrupole couplings of various elements lay typically 10% from the measured ones, and within 25% four times in five, though small ones can be far off."}, "notes": ["The gradients are for atoms at rest. Vzz is the tensor's principal value of largest size. A coupling is the size of eQVzz/h, for the isotope's tabulated quadrupole moment Q (Stone, IAEA, INDC(NDS)-0833, 2021). A site's number counts its element's sites in the structure's order.", "Spin–orbit coupling is left out, which can move the gradients at and beside In. In our tests it moved some heavy elements' by next to nothing, and Bi's in Bi₂Se₃ by over half.", "Our tests had no ²H. Where water or a CH₃, NH₃ or NH₄ group turns, a measured coupling is an average, and can be far smaller.", "The remaining notes are on the crystal's structure and ground state.", "The gap in r²SCAN+rVV10 is typically 20 to 30% too narrow, by our tests."], "caution": "Some of these results are doubtful; see the notes after them.", "structure": {"cell": {"a": 10.247, "b": 6.369, "c": 11.061, "beta": 96.48}, "sites": [["In", "4e", 0.2379, 0.1447, 0.0283], ["H", "4e", 0.0936, 0.7055, 0.547], ["H", "4e", 0.1376, 0.6271, 0.6807], ["H", "4e", 0.2298, 0.5284, 0.919], ["H", "4e", 0.3763, 0.0698, 0.4211], ["H", "4e", 0.4137, 0.5839, 0.1102], ["H", "4e", 0.5094, 0.6593, 0.2238], ["C", "4e", 0.0126, 0.16, 0.6508], ["C", "4e", 0.1309, 0.1682, 0.7507], ["C", "4e", 0.4723, 0.5593, 0.4425], ["O", "4e", 0.0372, 0.2159, 0.546], ["O", "4e", 0.0965, 0.6035, 0.8222], ["O", "4e", 0.1094, 0.1064, 0.854], ["O", "4e", 0.1698, 0.6478, 0.6002], ["O", "4e", 0.2363, 0.2392, 0.72], ["O", "4e", 0.2998, 0.048, 0.4701], ["O", "4e", 0.351, 0.5604, 0.4149], ["O", "4e", 0.4454, 0.1495, 0.1163], ["O", "4e", 0.497, 0.652, 0.1349]], "relaxed_in": "r²SCAN+rVV10", "starting_structure": "a calculated one from the Materials Project"}, "values": {"sites": {"In": {"Vzz_1e21_V_per_m2": 2.23, "asymmetry": 0.38, "Vzz_axis": "at 84° to its shortest bond (to O)", "isotope": "115In", "quadrupole_coupling_size_MHz": 41.7, "highest_NQR_line_MHz": 6.87}, "H1": {"Vzz_1e21_V_per_m2": 2.93, "asymmetry": 0.12, "isotope": "2H", "quadrupole_coupling_size_MHz": 0.203, "highest_NQR_line_MHz": 0.158}, "H2": {"Vzz_1e21_V_per_m2": 2.93, "asymmetry": 0.13, "isotope": "2H", "quadrupole_coupling_size_MHz": 0.202, "highest_NQR_line_MHz": 0.158}, "H3": {"Vzz_1e21_V_per_m2": 3.06, "asymmetry": 0.11, "isotope": "2H", "quadrupole_coupling_size_MHz": 0.211, "highest_NQR_line_MHz": 0.164}, "H4": {"Vzz_1e21_V_per_m2": 2.35, "asymmetry": 0.12, "isotope": "2H", "quadrupole_coupling_size_MHz": 0.162, "highest_NQR_line_MHz": 0.127}, "H5": {"Vzz_1e21_V_per_m2": 3.98, "asymmetry": 0.11, "isotope": "2H", "quadrupole_coupling_size_MHz": 0.275, "highest_NQR_line_MHz": 0.213}, "H6": {"Vzz_1e21_V_per_m2": 3.5, "asymmetry": 0.12, "isotope": "2H", "quadrupole_coupling_size_MHz": 0.242, "highest_NQR_line_MHz": 0.189}, "C1": {"Vzz_1e21_V_per_m2": 3.82, "asymmetry": 0.35}, "C2": {"Vzz_1e21_V_per_m2": 3.64, "asymmetry": 0.29}, "C3": {"Vzz_1e21_V_per_m2": 3.99, "asymmetry": 0.34}, "O1": {"Vzz_1e21_V_per_m2": -9.27, "asymmetry": 0.97, "isotope": "17O", "quadrupole_coupling_size_MHz": 5.74, "highest_NQR_line_MHz": 1.53}, "O2": {"Vzz_1e21_V_per_m2": -12.6, "asymmetry": 0.46, "isotope": "17O", "quadrupole_coupling_size_MHz": 7.78, "highest_NQR_line_MHz": 2.25}, "O3": {"Vzz_1e21_V_per_m2": -11.6, "asymmetry": 0.74, "isotope": "17O", "quadrupole_coupling_size_MHz": 7.18, "highest_NQR_line_MHz": 1.98}, "O4": {"Vzz_1e21_V_per_m2": -11.6, "asymmetry": 0.65, "isotope": "17O", "quadrupole_coupling_size_MHz": 7.16, "highest_NQR_line_MHz": 2.01}, "O5": {"Vzz_1e21_V_per_m2": -10.8, "asymmetry": 0.68, "isotope": "17O", "quadrupole_coupling_size_MHz": 6.71, "highest_NQR_line_MHz": 1.87}, "O6": {"Vzz_1e21_V_per_m2": -10.7, "asymmetry": 0.74, "isotope": "17O", "quadrupole_coupling_size_MHz": 6.62, "highest_NQR_line_MHz": 1.83}, "O7": {"Vzz_1e21_V_per_m2": -10.1, "asymmetry": 0.72, "isotope": "17O", "quadrupole_coupling_size_MHz": 6.27, "highest_NQR_line_MHz": 1.74}, "O8": {"Vzz_1e21_V_per_m2": 9.24, "asymmetry": 0.99, "isotope": "17O", "quadrupole_coupling_size_MHz": 5.72, "highest_NQR_line_MHz": 1.52}, "O9": {"Vzz_1e21_V_per_m2": -13.6, "asymmetry": 0.8, "isotope": "17O", "quadrupole_coupling_size_MHz": 8.43, "highest_NQR_line_MHz": 2.3}}}, "ground_state": {"method": "r²SCAN+rVV10", "program": "dft", "energy_above_hull_meV_per_atom": 24, "magnetic_order": "none"}, "notes_on_the_results": {"notes": ["By Löwdin's projections, In's p orbital along the axis of Vzz holds 0.37 electrons, and the two across it 0.36 each on average. These counts move charge from anions to cations, so they compare only between sites with like neighbours, and to about 0.03 electron. In our tests an imbalance of under 0.2 electron followed the gradient poorly.", "Where the asymmetry is near 1, Vzz's sign and axis say little."]}, "run_times": {"this_property": ["r²SCAN+rVV10 single point with electric field gradients (76 atoms, 54 k-points): 36 s on 16 vCPUs (AMD EPYC).", "r²SCAN+rVV10 single point (76 atoms, 54 k-points): 77 s on 16 vCPUs (AMD EPYC).", "Together these used 30 vCPU-minutes."]}}